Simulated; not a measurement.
{"formula": "Y5Pd2In4", "space_group": "Pbam", "property": "orbital make-up of the electronic states", "method": {"name": "r²SCAN, with Löwdin's projections of the states", "program": "our DFT code", "known_error": "In our tests on 61 crystals, our DFT code and VASP agreed within 0.05 eV on a centre and 1 point on a share nine times in ten, but another choice of orbitals often changes a share by 10 to 60% of itself, and typically moves a centre by 0.1 eV, or by 0.3 for an early metal's d and 0.7 for a metal's p."}, "notes": ["Our DFT code projects the states on free atoms' orbitals, made orthogonal by Löwdin's method, and our own script averages over energy, so counts and shares are approximate.", "A shell's centre is the mean energy of the middle 80% of its filled states, over all its element's atoms, and its marks are the means around their 10% and 90% points. Its count includes its share of the bonds, so a formally empty shell has one too.", "Energies are from the Fermi level, and states are counted down to −12 eV, or −17 for Y 4d, In 5s and In 5p. A shell may have gaps between its marks, so its centre is a mean and needn't be a level. Weight in a distant band can pull a mark far out, and the centre too.", "Densities of states are of both spins, and are converged to about 5%, except beside narrow peaks and in dips. Those at the Fermi level are averaged over about 0.1 eV, so beside a steep edge they take in its tail.", "The rest of the states lies in shells that aren't named, such as most elements' outer s, or in no orbital, as between the atoms. Most metals' empty p shells aren't projected on, so their neighbours' counts and shares take in part of that weight.", "The d shell of Y is wide enough to take in part of the neighbours' states, so its weight in the filled states and at the Fermi level can be too high.", "These states are calculated without spin–orbit coupling, which would split In 5p."], "structure": {"cell": {"a": 8.063, "b": 18.204, "c": 3.655}, "sites": [["Y", "2a", 0, 0, 0], ["Y", "4g", 0.117, 0.4171, 0], ["Y", "4g", 0.241, 0.2193, 0], ["Pd", "4h", 0.0248, 0.3044, 0.5], ["In", "4h", 0.0786, 0.8497, 0.5], ["In", "4h", 0.2096, 0.5688, 0.5]], "relaxed_in": "r²SCAN", "starting_structure": "a calculated one from the Materials Project"}, "values": {"filled_shells": {"Y 4d": {"electrons_per_atom": 2.0, "centre_eV": -2.13, "lower_mark_eV": -5.3, "upper_mark_eV": -0.3}, "Pd 4d": {"electrons_per_atom": 9.2, "centre_eV": -3.62, "lower_mark_eV": -4.2, "upper_mark_eV": -2.8}, "In 5s": {"electrons_per_atom": 1.2, "centre_eV": -5.79, "lower_mark_eV": -7.3, "upper_mark_eV": -2.6}, "In 5p": {"electrons_per_atom": 2.3, "centre_eV": -2.11, "lower_mark_eV": -5.0, "upper_mark_eV": -0.5}}, "states_at_the_fermi_level_per_eV_per_atom": 0.59, "mean_states_per_eV_per_atom_in_ranges_from_the_fermi_level": {"−1.5 to 0 eV": 0.56, "−0.3 to 0 eV": 0.46, "0 to 0.3 eV": 0.59, "0 to 1.5 eV": 0.64}, "shares_at_the_fermi_level_percent": {"Y 4d": 62, "In 5p": 22, "Pd 4d": 3, "In 5s": 2, "the rest": 10}, "states_at_the_fermi_level_per_eV_per_atom_of_its_element": {"Y 4d": 0.8, "Pd 4d": 0.11, "In 5s": 0.029, "In 5p": 0.36}}, "ground_state": {"method": "r²SCAN", "program": "our DFT code", "energy_above_hull_meV_per_atom": 0, "magnetic_order": "none"}, "notes_on_the_results": {"notes": ["Within 1.5 eV of the Fermi level the density of states, per eV and atom and averaged over about 0.1 eV, is highest (0.94) at the upper end of that range. Within 1.5 eV of the Fermi level it is lowest (0.43) at −0.15 eV."]}, "run_times": {"this_property": ["Our DFT code, r²SCAN single point with density of states (22 atoms, 150 k-points, 576-point k-mesh for the density of states): 81 s on 16 vCPUs (AMD EPYC)."]}}